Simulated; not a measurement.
{"formula": "Ta2O5", "space_group": "Cm", "property": "point defect", "of": {"defect": "Cl on O's site", "site": ["O", "2a", 0.5946, 0, 0.3662]}, "method": {"name": "r²SCAN supercell at one k-point, searched from several starting structures in PBEsol, relaxed in VASP, given its energies by single points in our DFT code, corrected for its size, and set against HSE06's band edges", "program": "VASP 6.6.1 for the supercells' structures, with our DFT code for their energies, our DFT code for the band edges and the permittivity, and pydefect 0.10.1 for the correction", "known_error": "Twenty donors' levels were 0.15 eV from measured ones on average, but the seven deeper than 0.1 eV were 0.4 off and the worst 1.4; formation energies were 0.5 eV off for Schottky and Frenkel pairs, nearly all in halides, and a like calculation of neutral oxygen vacancies was 0.8 eV off. All those tests but the oxygen vacancies' had VASP's energies for the supercells, and not our DFT code's. The cells weren't relaxed again in our DFT code, which would usually change the energies only slightly. A capture's relaxation and emission peak are more sensitive to that."}, "notes": ["Charges from +1 to −1 were calculated, in a supercell of 84 atoms whose images lie 10.0 Å apart. There, at one mean-value k-point, away from Γ, VASP relaxed twelve defect structures with PBEsol, and then, with r²SCAN, the best at each charge that the defect held. A relaxation stops, often at its first step in the second functional, once it is predicted to gain under 4 meV more in the first or 8 meV in the second, and that gain is counted. One that runs out of steps may have up to 50 meV left. The size correction (after Kumagai and Oba) uses a static permittivity of 22 to 33 by axis. Of three sites it is on the one that is lowest at a charge of +1, by 0.93 and 2.13 eV in PBEsol. Its other charges were started only there, and on another site its levels may differ. Of the eleven sites that O has, only three were calculated.", "Only the nearest neighbours are listed, so longer bonds may be left out. In such a compound of Ta, HSE06's gap may be too wide as well as too narrow, and the levels' depths err with it. The edges' error also passes into the formation energies of charged states, and of those with a shallow or localised carrier.", "The remaining notes are on the crystal's structure and ground state.", "In a wide-gap oxide of Ti, V, Nb, Ta, Mo or W, the gap in r²SCAN is typically 0 to 15% below the measured edge of absorption, by our tests."], "caution": "Some of these results are doubtful; see the notes after them.", "values": {"host_band_gap_eV": 4.64, "stable_charges": [1, 0], "further_charges_may_be_stable": true, "transition_levels": [{"charges": "+1/0", "above_valence_band_eV": 4.03, "below_conduction_band_eV": 0.61, "kind": "electron localised at the defect"}], "formation_energy_with_fermi_level_at_valence_band_top_eV": {"+1": -1.94, "0": 2.09}, "formation_energy_with_fermi_level_in_mid_gap_eV": 0.38, "growth_for_these_energies": {"favours_the_defect": "most", "chemical_potentials_from_elements_at_0_K_eV": {"Cl": -1.88, "O": -2.72}, "in_equilibrium_with": ["solid Ta₁₂O₂₉ (structure by analogy)", "solid Ta₃O₇Cl (structure by analogy)"]}, "unpaired_electrons": {"+1": 0, "0": 1}, "capture_of_a_carrier": {"charge_before": 0, "captures": "hole", "zero_phonon_line_eV": 4.03, "relaxation_energy_eV": 0.89, "mean_phonon_energy_meV": 74, "huang_rhys_factor": 12.0, "classical_barrier_to_nonradiative_capture_eV": 2.75, "emission_peak_if_radiative_eV": 3.14, "emission_width_at_300_K_eV": 0.64}}, "structure": {"cell": {"a": 12.646, "b": 6.989, "c": 7.149, "beta": 121.84}, "sites": [["Ta", "2a", 0, 0, 0], ["Ta", "2a", 0.0483, 0, 0.5536], ["Ta", "2a", 0.4796, 0, 0.4523], ["Ta", "2a", 0.5438, 0, 0.0457], ["Ta", "4b", 0.2739, 0.2641, 0.0405], ["O", "2a", 0.0739, 0, 0.3191], ["O", "2a", 0.3158, 0, 0.161], ["O", "2a", 0.5091, 0, 0.7393], ["O", "2a", 0.5946, 0, 0.3662], ["O", "2a", 0.7285, 0, 0.1449], ["O", "2a", 0.8262, 0, 0.9457], ["O", "2a", 0.9562, 0, 0.7042], ["O", "4b", 0.1249, 0.208, 0.0603], ["O", "4b", 0.165, 0.1949, 0.737], ["O", "4b", 0.4238, 0.2005, 0.9943], ["O", "4b", 0.4255, 0.269, 0.3751]], "relaxed_in": "r²SCAN", "starting_structure": "a calculated one from the Materials Project"}, "ground_state": {"method": "r²SCAN", "program": "our DFT code", "energy_above_hull_meV_per_atom": 56, "magnetic_order": "none"}, "notes_on_the_results": {"notes": ["Aligned by the mean electrostatic potential, HSE06's valence-band top lies 0.70 eV below r²SCAN's, and its conduction-band bottom 0.36 eV above r²SCAN's, whose gap is 3.57 eV with the supercell's settings. These values leave out spin–orbit coupling, which narrows the ground state's gap by 0.04 eV. Unless it is said below, a deep level stays put while those edges move, so its depth changes by that edge's shift.", "The formation energies and levels are from single points in our DFT code with r²SCAN, at the same k-point, on the structures that VASP relaxed: the perfect cell's and the defect's at a charge of +1, and also as the trapped electron distorts it. The elements' energies are our DFT code's too, as the chemical potentials are. The structures, the spins, the orbitals that decide which states count and the relaxation that follows a capture are VASP's. So are r²SCAN's own gap and band edges above, and the energy by which the perfect crystal traps a carrier, which therefore compares only roughly with the energies here.", "At the level (+1/0) the electron is localised on a single Ta (one with 1 Cl and 4 O neighbours). Its energy is taken from the orbital that it fills, in the distorted cell with that orbital empty, since r²SCAN would spread it out, and moves with the conduction-band bottom from r²SCAN to HSE06. It isn't known whether the defect can turn negative, since no starting structure put a second electron into the first one's distortion.", "At a charge of +1, it has 2 Ta at 2.33 to 2.61 Å, where O had 2 Ta at 1.85 to 2.03 Å, and lies 0.7 Å off the site. At a charge of 0 the defect has the localised electron. 76% of its orbital is on one Ta. The Ta's 4 bonds to O, of 1.82 to 2.01 Å, lengthen by between 0.00 and 0.11 Å, and its bond to Cl, of 2.33 Å, lengthens by 0.06 Å.", "At a charge of 0 the defect can capture a hole from the valence-band top, which frees 4.03 eV. The atoms then move, by 2.2 amu^½ Å in mass-weighted distance, and give 0.89 eV to phonons, so the emission peaks at 3.14 eV. Of that relaxation, 0.32 eV is the correction for the cell's size, mostly for the ions' polarisation beyond it. The motion and its forces are only those within the cell. By the forces that set off that motion, the phonons' mean energy is 74 meV, and so the Huang–Rhys factor is 12. That makes the band 0.61 eV wide at half its height in the cold, and 0.64 eV at 300 K. The two states' parabolas cross 2.8 eV up, which is the classical barrier to capture without light. Any error in HSE06's gap passes into these energies. Stiff modes rule the phonons' mean energy, so the Huang–Rhys factor is a lower bound. The hole is taken from its band's edge, though by this method it first traps itself in this crystal, by 0.72 eV, which would lower the zero-phonon line by as much. In our tests in GaN, this method's emission peaks were 0.15 to 0.9 eV too low.", "At a charge of −1 the extra electrons spread widely from each of the search's usual starting structures that settled in PBEsol, whose conduction band lies too low. So four distorted starting structures were relaxed again at a k-point where that band lies 0.10 eV higher. None gave a settled structure with those electrons localised in the gap. A DX centre isn't ruled out.", "By this method an electron also traps itself in the perfect crystal, by perhaps 0.27 eV, so no more than the rest of its depth binds it to the defect.", "Cl₂ and O₂ are taken as no richer than at 1000 K and 1 bar, and all else is at 0 K. With the Fermi level less than 1.94 eV above the valence-band top its energy is below zero, so it would form until it had pushed the Fermi level back. The supercell's shape and volume were held, and the strain around this Cl reaches its images, so the formation energies may be too high or too low.", "The remaining notes are on the crystal's structure and ground state.", "The crystal lies 56 meV per atom above another structure of this formula, one built by analogy with a form of Nb₂O₅, in space group C2/c.", "Another structure of this formula, one from the Materials Project in space group C2/m, lies 42 meV per atom below the crystal."]}, "run_times": {"this_property": ["Our DFT code, r²SCAN single point (21 atoms, 48 k-points): 16 s on 4 vCPUs (AMD EPYC).", "Our DFT code, HSE06 single point with band energies (21 atoms, 3×3×3 k-mesh, bands at 6 k-points): 1.9 min on 16 vCPUs (AMD EPYC).", "Our DFT code, r²SCAN single point with band energies (21 atoms, 75 k-points, bands at 4 k-points): 26 s on 4 vCPUs (AMD EPYC).", "Our DFT code, r²SCAN DFPT Γ-point phonons, permittivity and Born charges with their ground state (21 atoms, 48 k-points, further k-points of its own for the field's response): 69 s on 16 vCPUs (AMD EPYC).", "pydefect, finite-size charge corrections, 18 runs: 2 to 5 s each on 4 vCPUs, summing to 49 s.", "Our DFT code, r²SCAN single point, 3 runs (84 atoms, 1 k-point): from 33 s to 40 s (both of those: charged cell) on 4 vCPUs (Intel Xeon), summing to 1.8 min.", "Our DFT code, r²SCAN single point with band energies (21 atoms, 75 k-points, bands at 14 k-points): 82 s on 4 vCPUs (Intel Xeon).", "Its runs, timed or not, include those on the perfect crystal, and any on an element, but not those behind its hull of competing phases."]}}